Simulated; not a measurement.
{"formula": "CuIn3P2Te2", "space_group": "P-4m2", "property": "point defect", "of": {"defect": "Cu vacancy"}, "method": {"name": "HSE06 supercell at one k-point, with the atoms held where r²SCAN+rVV10 left them after a search in PBEsol, and corrected for its size", "program": "VASP 6.6.1, with our DFT code for the band gap and the permittivities, and pydefect 0.10.1 for the correction", "known_error": "This sort of defect wasn't checked systematically, but donors' levels deeper than 0.1 eV were 0.3 eV from measured ones on average, and anion vacancies' 0.5 eV."}, "notes": ["A shallow level's depth isn't the hybrid's own, since the model takes its mass and permittivity from the study in r²SCAN.", "The remaining notes are on the crystal's structure and ground state.", "The ground state's two gaps alone don't show whether spin–orbit coupling has inverted the bands.", "r²SCAN+rVV10 puts Cu's and Ag's filled d levels too high, so such a compound's gap is typically 0.6 to 1.1 eV too narrow, and can close.", "With spin–orbit coupling a gap in r²SCAN+rVV10 is usually too narrow, unless the bands are inverted, so it needn't be nearer the real one than the gap without."], "caution": "Some of these results are doubtful; see the notes after them.", "structure": {"cell": {"a": 4.262, "c": 12.137}, "sites": [["Cu", "1a", 0, 0, 0], ["In", "1d", 0, 0, 0.5], ["In", "2f", 0.5, 0.5, 0.2639], ["P", "2g", 0, 0.5, 0.3817], ["Te", "2g", 0, 0.5, 0.8845]], "relaxed_in": "r²SCAN+rVV10", "starting_structure": "a calculated one, made by putting other elements into a structure from the Materials Project or the Crystallography Open Database and relaxing it with the learned potential PET-OMat"}, "values": {"host_band_gap_eV": 0.8, "stable_charges": [0, -1], "transition_levels": [{"charges": "0/-1", "above_valence_band_eV": 0.04, "below_conduction_band_eV": 0.76, "kind": "shallow acceptor"}]}, "ground_state": {"method": "r²SCAN+rVV10", "program": "our DFT code", "energy_above_hull_meV_per_atom": 12, "magnetic_order": "none"}, "notes_on_the_results": {"notes": ["Charges from +1 to −1 were calculated, in a supercell of 48 atoms whose images lie 9.5 Å apart. There, at one mean-value k-point, away from Γ, VASP relaxed six defect structures with PBEsol, and then, with r²SCAN+rVV10, the best at each charge that the defect held. A relaxation stops, often at its first step in the second functional, once it is predicted to gain under 4 meV more in the first or 8 meV in the second, and that gain is counted. One that runs out of steps may have up to 50 meV left. The size correction (after Kumagai and Oba) uses a static permittivity of 12.0 to 12.2 by axis, from our DFT code's perturbation theory with r²SCAN. That functional gives this crystal a direct gap of only 0.32 eV, so the permittivity is a rough one, from a coarse k-mesh that avoids the points of high symmetry.", "VASP then ran HSE06 on two of the defect's structures and on the perfect cell, with the atoms held. Those are the states that were stable in r²SCAN or might become so, and the hybrid hasn't tested any other charge. The valence-band top is the perfect cell's highest level, moved by r²SCAN's step from its k-point to the true top, and the gap of 0.8 eV is HSE06's by our DFT code. These values leave out spin–orbit coupling, which narrows the ground state's gap by 0.12 eV.", "As the Fermi level rises through the gap, the defect's charge goes from 0 to −1. (0/−1) is shallow: no deeper state of its hole was found, and a hydrogen-like model with a calculated band mass of 0.46 free-electron masses binds it by roughly 0.043 eV. No positive state was found to be stable in the gap.", "Counting from the valence-band top, the study from r²SCAN+rVV10's energies, in the same gap, has (0/−1) shallow, about 0.043 eV from the valence-band top by a hydrogen-like model.", "At a charge of −1, its 4 nearest Te (at first 2.55 Å away) move about 0.1 Å inwards.", "In HSE06 some of the charge is in a band at a charge of 0, so that state is left out.", "These further numbers aren't settled. A state at a charge of 0 isn't counted, since some of the charge is in a band. If it is counted, then by HSE06's own states, at 0 and −1, (0/−1) lies 0.05 eV above the valence-band top. The energy of so spread a hole depends on the cell. At its one k-point, the perfect crystal's highest filled level lies 0.15 eV below the valence-band top, and the hole gains up to 0.10 eV by exchange with itself."]}, "run_times": {"this_property": ["Our DFT code, r²SCAN single point, 2 runs (8 atoms): 10 s (50 k-points) and 14 s (243 k-points) on 4 vCPUs (AMD EPYC).", "Our DFT code, r²SCAN single point with band energies, 4 runs (8 atoms): from 10 s (147 k-points, bands at 4 k-points) to 25 s (100 k-points, bands at 78 k-points) on 4 vCPUs (AMD EPYC), summing to 58 s.", "Our DFT code, HSE06 single point with band energies (8 atoms, 147 k-points, bands at 3 k-points): 2.2 min on 16 vCPUs (AMD EPYC).", "Our DFT code, HSE06 single point (8 atoms, 147 k-points): 69 s on 16 vCPUs (AMD EPYC).", "Our DFT code, r²SCAN DFPT permittivity and Born charges with their ground state (8 atoms, 36 k-points): 4.1 min on 4 vCPUs (AMD EPYC).", "Our DFT code, r²SCAN DFPT Γ-point phonons with their ground state (8 atoms, 36 k-points): 12 min on 4 vCPUs (AMD EPYC).", "pydefect, finite-size charge corrections, 6 runs: 2 to 3 s each on 4 vCPUs, summing to 15 s.", "Its runs, timed or not, include those on the perfect crystal, and the semilocal search for the defect's structures."]}}